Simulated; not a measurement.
{"formula": "Hf2Co5GaB2", "space_group": "P4/mbm", "property": "relaxed structure and formation energy", "method": {"name": "r²SCAN", "program": "dft", "known_error": "On magnetic metals in our tests, it missed measured formation enthalpies by 0.08 eV per atom and volumes by 2% on average. Its competing phases and elements may have used any of our builds. Put on one zero, their energies agreed within 0.13 meV per atom in nine of ten, but about one magnetic run in fifty ended in another state."}, "notes": ["A learned potential took the relaxation's first steps, and DFT finished it. No distortion of lower symmetry was looked for, except any that an order of spins or orbitals brings, so the crystal may be unstable against one.", "The values with spin–orbit coupling rest on a further run, with no atom moved and the spins started along c. All the others leave it out.", "The hull is built from a list of measured and predicted phases of these elements, in the same method. Most of those were relaxed by a learned potential and then loosely by DFT, which in a few left the potential's cell as it was.", "In our tests the cohesive energies of 22 transition metals missed by 0.4 eV per atom on average, and a compound carries its elements' errors in proportion.", "The states at the Fermi level are averaged over about 0.1 eV.", "A label such as Co1 counts that element's sites, in the structure's order.", "Our list of phases has no other structure of this formula, so none was compared.", "r²SCAN puts the magnetic metals Cr, Fe and Co too low in energy beside many of their compounds, so one that has been made can seem unstable, most of all where that element is among its competing phases. In our tests, the formation energies of CoSb, Co₂P, Zr₂Co, HfCo₂, FeGe, FeSi and Cr₃Si lay about 0.1 to 0.2 eV per atom above measured ones, but those of Pt's alloys with Cr or Fe (CrPt₃, FePt, FePt₃ and Fe₃Pt) lay about as far below."], "caution": "Some of these results are doubtful; see the notes after them.", "values": {"formation_energy_eV_per_atom": -0.502, "energy_above_hull_meV_per_atom": 2, "cohesive_energy_eV_per_atom": 5.66, "band_gap_eV": 0.0, "states_at_fermi_level_per_eV_per_atom": 0.35, "unenhanced_sommerfeld_coefficient_mJ_per_K2_per_mol_of_atoms": 0.81, "density_g_per_cm3": 10.96, "volume_Å3_per_atom": 11.25, "magnetic_order": "antiferromagnetic", "kind_of_order_is_decided_in_this_method": false, "net_moment_μB_per_formula_unit": 0.0, "formation_energy_with_spin_orbit_eV_per_atom": -0.505, "band_gap_with_spin_orbit_eV": 0.0, "states_at_fermi_level_with_spin_orbit_per_eV_per_atom": 0.35, "dimensions_of_bonding": 3, "is_polar": false, "nearest_neighbours_Å": {"Co–B": 2.08, "Hf–B": 2.48, "Co–Ga": 2.52}, "neighbours": {"Hf": "3 B (1 at 2.48 and 2 at 2.60 Å), 10 Co (2 at 2.64, 4 at 2.70 and 4 at 2.74 Å), 2 Hf at 3.03 Å and 2 Ga at 3.17 Å", "Co1": "4 B at 2.10 Å, 4 Co at 2.46 Å and 4 Hf at 2.64 Å", "Co2": "2 B at 2.08 Å (93° apart), 2 Co at 2.46 and 2.54 Å, 2 Ga at 2.52 Å and 4 Hf (2 at 2.70 and 2 at 2.74 Å)", "Ga": "8 Co at 2.52 Å, 2 Ga at 3.03 Å and 4 Hf at 3.17 Å", "B": "6 Co (4 at 2.08 and 2 at 2.10 Å) and 3 Hf (1 at 2.48 and 2 at 2.60 Å) [BCo₆Hf₃ tricapped trigonal prism]"}, "lowest_mixture_of_other_formulas": [{"formula": "Co2HfGa", "space_group": "Fm-3m", "share_of_atoms": 0.4, "formation_energy_eV_per_atom": -0.457, "structure_is_from": "the Materials Project"}, {"formula": "HfB2", "space_group": "P6/mmm", "share_of_atoms": 0.3, "formation_energy_eV_per_atom": -1.07, "structure_is_from": "the Materials Project"}, {"formula": "Co", "share_of_atoms": 0.3}], "energy_above_that_mixture_meV_per_atom": 2}, "structure": {"cell": {"a": 8.613, "c": 3.034}, "sites": [["Hf", "4g", 0.1769, 0.6769, 0], ["Co", "2c", 0, 0.5, 0.5], ["Co", "8j", 0.0684, 0.223, 0.5], ["Ga", "2a", 0, 0, 0], ["B", "4g", 0.381, 0.881, 0]], "relaxed_in": "r²SCAN", "before_relaxation": {"source": "a calculated one from the Alexandria database", "space_group": "P4/mbm", "cell": {"a": 8.62, "c": 3.089}, "sites": [["Hf", "4g", 0.177, 0.677, 0], ["Co", "2c", 0, 0.5, 0.5], ["Co", "8j", 0.0686, 0.2235, 0.5], ["Ga", "2a", 0, 0, 0], ["B", "4g", 0.3808, 0.8808, 0]]}}, "notes_on_the_results": {"notes": ["The formation energy is relative to hcp Hf, ferromagnetic fcc Co (lower in r²SCAN than its usual form), α-Ga and α-rhombohedral B.", "The relaxed crystal is itself among the listed phases, one from Alexandria.", "The magnetic order is undecided, since the lowest states are too close to rank with confidence. DFT often gives a metal weak moments that the real one lacks, so this one's may not be real."]}, "run_times": {"relaxation_and_ground_state": ["The learned potential PET-OMat, first guess at the structure, which DFT may not use (20 atoms): 9 s on 4 vCPUs (AMD EPYC).", "r²SCAN single point, 5 runs (20 atoms): from 23 s (256 k-points, light settings) to 76 s (352 k-points) on 4 vCPUs (Intel Xeon), summing to 4.1 min.", "r²SCAN single point, 12 runs: from 10 s (20 atoms, 400 k-points) to 74 s (40 atoms, 200 k-points, spin-polarised) on 16 vCPUs, summing to 6.0 min.", "r²SCAN relaxation, 3 runs: from 14 s (20 atoms, 162 k-points, 5 steps) to 2.1 min (40 atoms, 90 k-points, spin-polarised, 7 steps) on 16 vCPUs, summing to 2.9 min.", "r²SCAN single point with band energies (40 atoms, 200 k-points, bands at 73 k-points, spin-polarised): 2.5 min on 16 vCPUs (AMD EPYC).", "r²SCAN single point with density of states (40 atoms, 54 k-points, 432-point k-mesh for the density of states, spin-polarised): 62 s on 16 vCPUs (AMD EPYC).", "r²SCAN+SOC single point with density of states (40 atoms, 54 k-points, 432-point k-mesh for the density of states): 4.6 min on 16 vCPUs (AMD EPYC).", "Together these used 4.8 vCPU-hours."]}}